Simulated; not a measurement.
{"title": "Later ligand exchange, on Si(100)-(2×1), with one OH and one H on each dimer, and every OH on the same side of the row: first MoO₂Cl₂ binds at O–H and loses Cl as HCl; and in this step the grafted group loses Cl as HCl to another O–H", "sort": "later ligand exchange", "process": "Steps of this sort occur in a precursor's half-cycle of atomic layer deposition. These molecules and this surface are one of many combinations that were calculated for comparison, and need not be a working process.", "equation": "O–H* + O–MoO₂Cl* → (O)₂MoO₂* + HCl", "notation": "A star marks what is bound to the surface. The atoms before a grafted atom count the surface's hydrogens that its ligands have taken, and it may be bonded to more.", "surface": "Si(100)-(2×1), with one OH and one H on each dimer, and every OH on the same side of the row, carrying the product of O–H* + MoO₂Cl₂ → O–MoO₂Cl* + HCl. Its Mo atom is bonded to one O of the face's own", "molecules": ["MoO₂Cl₂, dichlorodioxomolybdenum", "HCl, hydrogen chloride"], "series": [{"series": "on several surfaces: first MoO₂Cl₂ binds at X–H and loses Cl as HCl; and in this step the grafted group loses Cl as HCl to another X–H", "what_changes": "the surface", "here": "Si(100)-(2×1), with one OH and one H on each dimer, and every OH on the same side of the row"}, {"series": "on Si(100)-(2×1), with one OH and one H on each dimer, and every OH on the same side of the row: MoO₂Cl₂ loses one Cl after another, the first as it arrives from the gas", "what_changes": "the number of ligands already lost", "here": 1}], "method": {"slab": "The slab was cut from the bulk crystal, with 7 atomic layers and an H-capped back. The lowest 2 layers and their H are held. The best arrangements from annealing with the learned potential PET-MAD-S were at most 0.01 eV lower in DFT. The cell has r²SCAN+rVV10's own lattice constants. For this record DFT relaxed all but the 32 held atoms of the slab's 87 (MoSi₅₆H₂₃O₆Cl), in a periodic cell of 10.87 by 10.87 Å at 90° (1.18 nm²) that is 25 Å high.", "dft": "Plane-wave PAW DFT in our DFT code, with a cutoff of 540 eV (around which the plane waves fade out), a 2×2 mesh of k-points shifted from Γ by 0.5 and 0.5 of a step, Gaussian smearing of 0.01 eV and a dipole correction. Each gas is one molecule in a box, at the same cutoff. Structures were converged on r²SCAN+rVV10's own forces, to 0.03 eV/Å unless a doubt says otherwise, by our optimiser, in which a learned potential only chooses the next point. Each energy is then a single point with a search for lower electronic states, magnetic ones included. The values in HSE06-D3(BJ), rev-vdW-DF2, RPBE and ωB97M-V are such single points on r²SCAN+rVV10's structures, and not those methods' own minima or saddles. RPBE has no dispersion term, so can put a state that dispersion binds, as it does a large adsorbed molecule, far too high.", "search": "Paths were searched with the potential PET-MAD (PET-MAD-S 1.6, learned from r²SCAN without spin), with D3(BJ) added. From 2 choices of reacting atoms it relaxed 224 poses with the bonds half made, tried to climb from 32 of them to saddles, and drove the bonds from 20 other starts, and found 52 paths, repeats included. A second learned potential made 160 further searches for saddles. 7 of the lowest paths were then tried in DFT. The record gives one that runs downhill from the gas if there is one, and otherwise the lowest, preferring those without side reactions. Each saddle has a negative curvature in DFT, and was followed down on both sides. A lower path, or another reaction altogether, may exist.", "clusters": "A value “on a cluster” is the slab's in ωB97M-V, plus the named method's less ωB97M-V's on H5ClMoO4Si, which is cut from each structure around the reacting atoms, with H on its 4 cut bonds. A gas is its own cluster. Those runs are our DFT code's, all-electron and scalar-relativistic, with the functionals in x2c-TZVPPall with added diffuse functions, and with no counterpoise correction. CCSD(T) is on restricted Hartree–Fock orbitals, with a frozen core and frozen natural orbitals, in x2c-TZVPPall, and MP2 adds the step to x2c-QZVPPall with diffuse functions, without extrapolating. Whatever the cluster leaves out, such as most of a molecule's binding by dispersion, stays the hybrid's. As a test of the cut, the change from r²SCAN+rVV10 to ωB97M-V in the barrier differs by 0.07 eV between cluster and slab, or 8% of that value.", "zero_point_terms": "They are harmonic, from the vibrations of 8 atoms at and around the reacting bonds, with all the others held. Each is for r²SCAN+rVV10's own states, and needn't suit a method whose value is between others.", "warnings": "The optimiser's points go through the program's interface for dynamics, which can warn of a trajectory's energy whenever the search jumps to an unrelated structure. A real change of electronic state at a given structure shows against its single point, and is then listed as a doubt."}, "known_errors": ["This sort of step missed our check against measurements. Against 4 measured apparent activation energies, of silanes with silica's OH and of water with Al–CH₃, with zero-point terms added, r²SCAN+rVV10 was off by 0.27 eV on average (31% of their mean size), and too low in 2. On the same structures the error was 0.26 eV (30%) in HSE06-D3(BJ), 0.28 eV (33%) in rev-vdW-DF2, 0.48 eV (56%) in RPBE. Of 5 differences over 0.3 eV between those cases, r²SCAN+rVV10 had the right sign in 3, and was off by 0.45 eV (55%) on average. One reference was measured in supercritical CO₂, and one is our slope through two measured rates. No barrier of a metal precursor, or on a nitride, was checked. As a rough test of energies, one molecule's ligand exchanges in r²SCAN+rVV10 released this share of a whole cycle's measured heat, which includes the film's condensation: 72% for Al₂O₃.", "In 97 random steps of this kind, searched with one potential, a second search with twice the tries found a path more than 0.1 eV lower, or one with no barrier, in 16, where barriers averaged 0.9 eV. Three slower ones hadn't ended, and neither search can find a mechanism that wasn't among its routes.", "On our structures, mostly of non-metals, VASP's single points repeated 133 of r²SCAN+rVV10's barriers to 0.008 eV on average (1% of their mean size), and 159 reaction energies to 0.012 eV (1%). A finer k-mesh moved such values by under 0.01 eV on average (under 1%), and by 0.17 eV at most.", "Energies are electronic ones, extrapolated to no smearing, with no zero-point, thermal or entropy terms and no spin–orbit coupling. They hold for this slab and coverage, and the slab's size wasn't varied for this case."], "reacting_bonds": {"site_and_mechanism": "at an OH bonded to one Si, with that group's own hydrogen", "bonds_to_form": ["H74–Cl87", "Mo84–O73"], "bonds_to_break": ["O73–H74"], "bonds_free_to_break_or_stay": ["Mo84–Cl87"]}, "outcome": "Two saddles were found on the path.", "values": [{"quantity": "barrier", "definition": "The energy of saddle 2 less that of the surface before the step. It's the path's largest rise from a minimum to a later saddle. The path itself starts 0.05 eV above the latter, and no barrier between those two was calculated.", "eV": {"r²SCAN+rVV10": 0.85, "CCSD(T) on a cluster": 0.92, "HSE06-D3(BJ)": 0.91, "rev-vdW-DF2": 0.85, "RPBE": 1.16, "ωB97M-V": 0.94}, "agreement": "The slab's 4 methods with dispersion span 0.09 eV, or 11% of r²SCAN+rVV10's value.", "zero_point_term_to_add_eV": {"r²SCAN+rVV10": -0.13}}, {"quantity": "reverse barrier", "definition": "The energy of saddle 2 less that of the path's end. It's the largest such rise on the way back from the path's end.", "eV": {"r²SCAN+rVV10": 0.34, "CCSD(T) on a cluster": 0.41, "HSE06-D3(BJ)": 0.4, "rev-vdW-DF2": 0.35, "RPBE": 0.58, "ωB97M-V": 0.46}, "agreement": "The slab's 4 methods with dispersion span 0.12 eV, or 35% of r²SCAN+rVV10's value.", "zero_point_term_to_add_eV": {"r²SCAN+rVV10": -0.04}}, {"quantity": "reaction energy", "definition": "The energy of the products apart less that of the surface before the step. It's negative where the step releases energy. The surface after was relaxed from this path's end, and may not be in its lowest form.", "eV": {"r²SCAN+rVV10": 0.77, "CCSD(T) on a cluster": null, "HSE06-D3(BJ)": 0.76, "rev-vdW-DF2": 0.72, "RPBE": 0.56, "ωB97M-V": 0.71}, "agreement": "The slab's 4 methods with dispersion agree on the sign, and span 0.06 eV, or 8% of r²SCAN+rVV10's value. RPBE, without dispersion, has the same sign as r²SCAN+rVV10.", "zero_point_term_to_add_eV": {"r²SCAN+rVV10": -0.12}}, {"quantity": "reaction energy before anything leaves", "definition": "The energy of the path's end less that of the surface before the step.", "eV": {"r²SCAN+rVV10": 0.51, "CCSD(T) on a cluster": 0.5, "HSE06-D3(BJ)": 0.51, "rev-vdW-DF2": 0.5, "RPBE": 0.58, "ωB97M-V": 0.48}, "agreement": "The slab's 4 methods with dispersion agree on the sign, and span 0.03 eV, or 6% of r²SCAN+rVV10's value. RPBE, without dispersion, has the same sign as r²SCAN+rVV10.", "zero_point_term_to_add_eV": {"r²SCAN+rVV10": -0.09}}, {"quantity": "desorption energy of what leaves", "definition": "The energy of the products apart less that of the path's end. It includes the surface's relaxation afterwards, and no barrier to it was searched for.", "eV": {"r²SCAN+rVV10": 0.26, "CCSD(T) on a cluster": null, "HSE06-D3(BJ)": 0.25, "rev-vdW-DF2": 0.22, "RPBE": -0.02, "ωB97M-V": 0.23}, "agreement": "The slab's 4 methods with dispersion agree on the sign, and span 0.04 eV, or 15% of r²SCAN+rVV10's value.", "zero_point_term_to_add_eV": {"r²SCAN+rVV10": -0.04}}], "rate_constants": {"about": "log₁₀ of rates in s⁻¹ over one saddle at one site, by harmonic transition-state theory. Each takes its method's energies, and r²SCAN+rVV10's quantum vibrations of the atoms that the zero-point terms cover, with those under 50 cm⁻¹ raised to that. The spread is that of the methods with dispersion. It isn't the whole error, since tunnelling, other paths, anharmonic motion and the other atoms' entropy are left out. None is given where a barrier is too low for the theory, or from a molecule that the method binds by under 3kT. They haven't been checked against measurements, and aren't rates of growth or etching.", "tables": [{"of": "From the surface before the step over saddle 2.", "rates": [{"celsius": 100, "log10_per_second": {"r²SCAN+rVV10": 2.3, "CCSD(T) on a cluster": 1.3, "HSE06-D3(BJ)": 1.4, "rev-vdW-DF2": 2.2, "RPBE": -1.9, "ωB97M-V": 0.9}, "spread_in_decades": 1.4}, {"celsius": 200, "log10_per_second": {"r²SCAN+rVV10": 4.3, "CCSD(T) on a cluster": 3.6, "HSE06-D3(BJ)": 3.6, "rev-vdW-DF2": 4.2, "RPBE": 1.0, "ωB97M-V": 3.2}, "spread_in_decades": 1.1}, {"celsius": 300, "log10_per_second": {"r²SCAN+rVV10": 5.6, "CCSD(T) on a cluster": 5.0, "HSE06-D3(BJ)": 5.0, "rev-vdW-DF2": 5.5, "RPBE": 2.9, "ωB97M-V": 4.7}, "spread_in_decades": 0.9}, {"celsius": 400, "log10_per_second": {"r²SCAN+rVV10": 6.5, "CCSD(T) on a cluster": 6.0, "HSE06-D3(BJ)": 6.1, "rev-vdW-DF2": 6.5, "RPBE": 4.2, "ωB97M-V": 5.8}, "spread_in_decades": 0.7}]}, {"of": "Backwards from the path's end over saddle 2. The molecule can desorb instead, so this doesn't rank gases by how readily they react.", "rates": [{"celsius": 100, "log10_per_second": {"r²SCAN+rVV10": 7.7, "CCSD(T) on a cluster": null, "HSE06-D3(BJ)": 6.9, "rev-vdW-DF2": 7.5, "RPBE": null, "ωB97M-V": 6.1}}, {"celsius": 200, "log10_per_second": {"r²SCAN+rVV10": 8.5, "CCSD(T) on a cluster": null, "HSE06-D3(BJ)": 7.8, "rev-vdW-DF2": 8.4, "RPBE": null, "ωB97M-V": 7.2}}, {"celsius": 300, "log10_per_second": {"r²SCAN+rVV10": 9.0, "CCSD(T) on a cluster": null, "HSE06-D3(BJ)": 8.5, "rev-vdW-DF2": 8.9, "RPBE": null, "ωB97M-V": 7.9}}, {"celsius": 400, "log10_per_second": {"r²SCAN+rVV10": 9.4, "CCSD(T) on a cluster": null, "HSE06-D3(BJ)": 8.9, "rev-vdW-DF2": 9.3, "RPBE": null, "ωB97M-V": 8.5}}]}]}, "notes": ["A separate search over sites and conformers found no product of this equation alone that lies more than 0.05 eV below this path's.", "CCSD(T) on a cluster gave no energy for the surface after the step. Its T₁ diagnostic of 0.025 is too large for one reference to be trusted."], "states": {"about": "All of these are r²SCAN+rVV10's, unless a key names another method. An atom's number is its place in the cell, and a bonded neighbour is any atom within about 1.3 times the sum of the covalent radii, which at a saddle can be a mere contact. Energies count from the surface before the step, with any arriving gas far away. An imaginary wavenumber is from DFT's curvature along a direction that the optimiser's model gave, so its size is a lower limit. Stiff vibrations are the harmonic ones above 1300 cm⁻¹, of the atoms around the reacting bonds alone. Bader's charges are left out where their basins were doubtful, and on a slab with covalent bonds between like atoms, where their signs can mislead. Löwdin's are on another scale, and are too positive by the electrons that their orbitals miss, as their mean shows. A slab's gap and edges are those of the whole thin slab at its k-points, surface states and underside included, so they aren't the material's own. Those points omit Γ, so they can overstate even the slab's gap, and serve only to compare states. Where a molecule has no bound empty level, its LUMO is a state of its box. The dipole is the whole cell's, and is positive where its positive end is on top.", "in_order": [{"state": "the surface before the step", "is": "a minimum", "energy_eV": 0.0, "lengths_Å": {"H74–Cl87": 5.21, "Mo84–O73": 4.95, "O73–H74": 0.96, "Mo84–Cl87": 2.26}, "stiff_vibrations_per_cm": [3823], "bonded_neighbours_Å": {"O73": "H74 0.96, Si49 1.66", "H74": "O73 0.96", "Mo84": "O86 1.69, O85 1.70, O83 1.84, Cl87 2.26", "Cl87": "Mo84 2.26"}, "loewdin_charges_e": {"O73": -0.74, "H74": 0.43, "Mo84": 1.67, "Cl87": -0.28, "mean of all atoms": 0.04}, "gap_eV": {"r²SCAN+rVV10": 1.28, "HSE06-D3(BJ)": 1.81}, "band_edges_from_the_vacuum_eV": {"r²SCAN+rVV10": {"highest_filled": -5.27, "lowest_empty": -3.99}, "HSE06-D3(BJ)": {"highest_filled": -5.53, "lowest_empty": -3.72}}, "dipole_e_Å": 0.0}, {"state": "the path's start", "is": "a minimum", "energy_eV": 0.05, "lengths_Å": {"H74–Cl87": 2.77, "Mo84–O73": 2.76, "O73–H74": 0.96, "Mo84–Cl87": 2.29}}, {"state": "saddle 1", "is": "a saddle", "energy_eV": 0.43, "lengths_Å": {"H74–Cl87": 2.25, "Mo84–O73": 2.29, "O73–H74": 0.97, "Mo84–Cl87": 2.41}, "angles_deg": {"O73–H74–Cl87": 113, "Mo84–Cl87–H74": 71, "H74–O73–Mo84": 104, "Cl87–Mo84–O73": 72}, "imaginary_wavenumber_per_cm": 31, "stiff_vibrations_per_cm": [3606], "bonded_neighbours_Å": {"O73": "H74 0.97, Si49 1.73, Mo84 2.29", "H74": "O73 0.97", "Mo84": "O85 1.67, O86 1.71, O83 1.87, O73 2.29, Cl87 2.41", "Cl87": "Mo84 2.41"}, "loewdin_charges_e": {"O73": -0.7, "H74": 0.41, "Mo84": 1.69, "Cl87": -0.43, "mean of all atoms": 0.04}, "gap_eV": {"r²SCAN+rVV10": 1.53, "HSE06-D3(BJ)": 1.97}, "dipole_e_Å": -0.32}, {"state": "intermediate 1", "is": "a minimum", "energy_eV": 0.41, "lengths_Å": {"H74–Cl87": 2.32, "Mo84–O73": 2.23, "O73–H74": 0.97, "Mo84–Cl87": 2.43}}, {"state": "saddle 2", "is": "a saddle", "energy_eV": 0.85, "lengths_Å": {"H74–Cl87": 1.49, "Mo84–O73": 2.02, "O73–H74": 1.29, "Mo84–Cl87": 2.82}, "angles_deg": {"O73–H74–Cl87": 150, "Mo84–Cl87–H74": 57, "H74–O73–Mo84": 88, "Cl87–Mo84–O73": 65}, "imaginary_wavenumber_per_cm": 601, "stiff_vibrations_per_cm": [1341], "bonded_neighbours_Å": {"O73": "Si49 1.71, Mo84 2.02", "H74": "Cl87 1.49", "Mo84": "O85 1.68, O86 1.70, O83 1.88, O73 2.02, Cl87 2.82", "Cl87": "H74 1.49, Mo84 2.82"}, "loewdin_charges_e": {"O73": -0.71, "H74": 0.28, "Mo84": 1.74, "Cl87": -0.34, "mean of all atoms": 0.04}, "gap_eV": {"r²SCAN+rVV10": 1.53, "HSE06-D3(BJ)": 1.97}, "dipole_e_Å": -0.35}, {"state": "the path's end", "is": "a minimum", "energy_eV": 0.51, "lengths_Å": {"H74–Cl87": 1.29, "Mo84–O73": 1.88, "O73–H74": 3.38, "Mo84–Cl87": 3.49}, "stiff_vibrations_per_cm": [2807], "bonded_neighbours_Å": {"O73": "Si49 1.68, Mo84 1.88", "H74": "Cl87 1.29", "Mo84": "O86 1.70, O85 1.70, O73 1.88, O83 1.88", "Cl87": "H74 1.29"}, "loewdin_charges_e": {"O73": -0.71, "H74": 0.28, "Mo84": 1.77, "Cl87": -0.2, "mean of all atoms": 0.04}, "gap_eV": {"r²SCAN+rVV10": 1.54, "HSE06-D3(BJ)": 1.98}, "dipole_e_Å": -0.2}, {"state": "the surface after the step", "is": "a minimum", "lengths_Å": {"Mo84–O73": 1.88}, "bonded_neighbours_Å": {"O73": "Si49 1.68, Mo84 1.88", "Mo84": "O85 1.68, O86 1.70, O73 1.88, O83 1.89"}, "loewdin_charges_e": {"O73": -0.72, "Mo84": 1.78, "mean of all atoms": 0.04}, "gap_eV": {"r²SCAN+rVV10": 1.54, "HSE06-D3(BJ)": 1.98}, "band_edges_from_the_vacuum_eV": {"r²SCAN+rVV10": {"highest_filled": -5.62, "lowest_empty": -4.07}, "HSE06-D3(BJ)": {"highest_filled": -5.9, "lowest_empty": -3.92}}, "dipole_e_Å": -0.23}, {"state": "the leaving gas", "is": "a molecule of HCl", "lengths_Å": {"H74–Cl87": 1.28}, "stiff_vibrations_per_cm": [2973], "bonded_neighbours_Å": {"H74": "Cl87 1.28", "Cl87": "H74 1.28"}, "loewdin_charges_e": {"H74": 0.28, "Cl87": -0.19, "mean of all atoms": 0.05}, "homo_lumo_gap_eV": {"r²SCAN+rVV10": 7.77, "HSE06-D3(BJ)": 8.29}}]}, "structures": {"about": "Positions in Å of the reacting groups and the atoms that hold them, with the vacuum along +z. The slab is periodic in its plane, so two bonded atoms may be printed a cell apart. The minima and saddles are r²SCAN+rVV10's.", "the path's start": "Si49 3.20 4.85 14.92; O73 2.55 5.03 16.46; H74 3.11 5.37 17.17; O83 0.41 2.75 16.49; Mo84 0.04 4.34 17.39; O85 -1.47 4.07 18.07; O86 -0.21 5.57 16.26; Cl87 1.28 4.94 19.21", "saddle 1": "Si49 3.23 4.90 14.89; O73 2.72 5.19 16.52; H74 3.35 4.87 17.19; O83 0.14 2.71 16.46; Mo84 0.71 4.33 17.20; O85 -0.32 4.73 18.46; O86 0.29 5.44 15.97; Cl87 2.44 3.35 18.57", "saddle 2": "Si49 3.25 4.87 14.93; O73 2.71 5.05 16.54; H74 3.17 4.14 17.34; O83 0.20 2.75 16.47; Mo84 0.85 4.43 17.03; O85 0.35 4.77 18.59; O86 0.04 5.53 16.03; Cl87 2.96 2.93 18.17", "the path's end": "Si49 3.23 4.86 14.92; O73 2.65 5.01 16.49; H74 2.25 3.19 19.32; O83 0.39 2.78 16.49; Mo84 0.93 4.50 17.04; O85 0.81 4.61 18.73; O86 -0.16 5.60 16.36; Cl87 3.04 2.33 18.78"}, "run_times": ["search for the lowest product with the learned potential PET-MAD and D3(BJ), 2 runs (87 to 89 atoms): 313 to 315 s each on 16 vCPUs (AMD EPYC).", "first guesses at the step's saddles with the learned potential PET-MAD and D3(BJ), 2 runs (87 to 89 atoms): 320 to 585 s each on 16 vCPUs (AMD EPYC).", "relaxations with a learned potential, and not DFT, 2 runs (85 to 87 atoms): 13 to 27 s each on one shared H100.", "checks of the proposed structures with the learned potential PET-MAD and D3(BJ), 3 runs (87 to 89 atoms): 26 to 175 s each on 8 vCPUs (AMD EPYC, Intel Xeon).", "r²SCAN+rVV10 relaxation in our DFT code, with the learned potential PET-MAD choosing the steps, 11 runs (84 to 87 atoms): 30 to 78 s each on 16 vCPUs (AMD EPYC).", "r²SCAN+rVV10 single point in our DFT code, with a search for lower electronic states, 16 runs (84 to 87 atoms): 52 to 289 s each on 16 vCPUs (AMD EPYC, Intel Xeon).", "r²SCAN+rVV10 relaxation of a molecule in our DFT code, with the learned potential PET-MAD choosing the steps, 2 runs (2 to 5 atoms): 17 s each on 8 vCPUs (AMD EPYC).", "r²SCAN+rVV10 single point of a molecule in our DFT code, with a search for lower electronic states, 2 runs (2 to 5 atoms): 21 to 25 s each on 8 vCPUs (AMD EPYC).", "search for the step's paths with the learned potential PET-MAD and D3(BJ) (87 atoms): 2,191 s on 16 vCPUs (AMD EPYC).", "searches for saddles and their ends with a learned potential, and not DFT, 3 runs (87 atoms): 34 to 82 s each on one shared H100.", "turning groups about their bonds, with no energies: 3 s on 4 vCPUs (AMD EPYC).", "r²SCAN+rVV10 search for saddles and their ends in our DFT code, with the learned potential PET-MAD choosing the steps (87 atoms): 1,765 s on 16 vCPUs (AMD EPYC).", "rev-vdW-DF2 single point of a molecule in our DFT code, with a search for lower electronic states (2 atoms): 21 s on 8 vCPUs (AMD EPYC).", "RPBE single point of a molecule in our DFT code, with a search for lower electronic states (2 atoms): 12 s on 8 vCPUs (AMD EPYC).", "HSE06-D3(BJ) single point of a molecule in our DFT code, with a search for lower electronic states (2 atoms): 24 s on 8 vCPUs (AMD EPYC).", "ωB97M-V single point of a molecule in our DFT code, with a search for lower electronic states (2 atoms): 51 s on 8 vCPUs (AMD EPYC).", "rev-vdW-DF2 single point in our DFT code, with a search for lower electronic states (87 atoms): 64 s on 16 vCPUs (AMD EPYC).", "RPBE single point in our DFT code, with a search for lower electronic states (87 atoms): 51 s on 16 vCPUs (AMD EPYC).", "HSE06-D3(BJ) single point in our DFT code, with a search for lower electronic states (87 atoms): 14 s on one H200.", "ωB97M-V single point in our DFT code, with a search for lower electronic states (87 atoms): 33 s on one H200.", "rev-vdW-DF2 single points on 4 structures in our DFT code, with a search for lower electronic states (87 atoms): 263 s on 16 vCPUs (AMD EPYC).", "RPBE single points on 4 structures in our DFT code, with a search for lower electronic states (87 atoms): 302 s on 16 vCPUs (AMD EPYC).", "HSE06-D3(BJ) single points on 4 structures in our DFT code, with a search for lower electronic states (87 atoms): 50 s on one H200.", "ωB97M-V single points on 4 structures in our DFT code, with a search for lower electronic states (87 atoms): 208 s on one H200.", "r²SCAN+rVV10 force constants by finite differences in our DFT code, 5 runs (85 to 87 atoms): 460 to 644 s each on 16 vCPUs (AMD EPYC).", "r²SCAN+rVV10 force constants by finite differences in our DFT code (2 atoms): 53 s on 8 vCPUs (AMD EPYC).", "single points of a molecule or a capped cluster in HSE06-D3(BJ), ωB97M-V, r²SCAN+rVV10, in a triple-zeta basis, in our DFT code, 6 runs (2 to 12 atoms): 4 to 19 s each on 8 vCPUs (Intel Xeon).", "CCSD(T) of a molecule or a capped cluster in a triple-zeta basis, with MP2 in a quadruple-zeta one, in our DFT code, 5 runs (10 to 12 atoms): 40 to 89 s each on 16 vCPUs (AMD EPYC).", "CCSD(T) of a molecule or a capped cluster in a triple-zeta basis, with MP2 in a quadruple-zeta one, in our DFT code (2 atoms): 6 s on 8 vCPUs (Intel Xeon)."]}